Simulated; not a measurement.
{"formula": "Al2O3", "space_group": "Pnnm", "property": "band gap", "method": {"name": "HSE06, without phonons or spin–orbit coupling, but for the values that name the coupling", "program": "dft", "known_error": "In our tests on crystals other than halides to which it gave 4 to 6 eV, HSE06 missed 14 measured band gaps by 0.4 eV on average, nearly always too narrow, and 28 edges of absorption by as much, either way."}, "values": {"band_gap_eV": 5.22, "gap_type": "direct", "valence_top_at": "Γ", "conduction_bottom_at": "Γ", "least_direct_gap_eV": 5.22, "band_gap_with_spin_orbit_eV": 5.22}, "measured": ["Measured on Al2O3 (phase not stated): band gap 8.8 eV.", "Measured on Al2O3 (α, R-3c): band gap 8.7 eV (single crystal).", "Measured on Al2O3 (phase not stated): band gap 9.0 eV.", "Measured on Al2O3 (hR10, R-3c): band gap 8.7 eV (ceramic, >99% purity).", "Measured on Al2O3 (α, R-3c): band gap 8.8 eV (direct).", "Measured on Al2O3 (R-3c): band gap 8.8 eV."], "structure": {"cell": {"a": 4.629, "b": 9.611, "c": 2.996}, "sites": [["Al", "4g", 0.0849, 0.1692, 0], ["O", "2a", 0, 0, 0], ["O", "4g", 0.2328, 0.7226, 0]], "relaxed_in": "r²SCAN", "starting_structure": "a calculated one from the Alexandria database"}, "ground_state": {"method": "r²SCAN", "program": "dft", "energy_above_hull_meV_per_atom": 134, "band_gap_eV": 4.12, "magnetic_order": "none"}, "notes_on_the_results": {"notes": ["Spin–orbit coupling doesn't change the gap in r²SCAN on this structure, and so is taken not to change HSE06's.", "The remaining notes are on the crystal's structure and ground state.", "The crystal lies 134 meV per atom above another structure of this formula, a measured one (COD 2300448) in space group R-3c."]}, "run_times": {"this_property": ["HSE06 single point with band energies (10 atoms, 40 k-points, bands at 2 k-points): 8 s on 16 vCPUs (Intel Xeon).", "r²SCAN+SOC single point with band energies (10 atoms, 64 k-points, with a search for the band edges over many further k-points): 6 s on 16 vCPUs (Intel Xeon).", "Together these used 3.7 vCPU-minutes.", "Of these, the runs added for a study of the band edges with spin–orbit coupling (methods run: r²SCAN+SOC) used 96 vCPU-seconds.", "A calculation may also rest on runs that weren't added for it."]}}